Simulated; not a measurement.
{"formula": "CaPtSi2", "space_group": "Cmcm", "property": "electric field gradients and quadrupole couplings", "method": {"name": "r²SCAN", "program": "dft", "known_error": "These runs use's own PAW data, which differ from the ground state's."}, "notes": ["The gradients are for atoms at rest. Vzz is the tensor's principal value of largest size. A coupling is the size of eQVzz/h, for the isotope's tabulated quadrupole moment Q (Stone, IAEA, INDC(NDS)-0833, 2021). A site's number counts its element's sites in the structure's order.", "Spin–orbit coupling is left out, which can move the gradients at and beside Pt. In our tests it moved some heavy elements' by next to nothing, and Bi's in Bi₂Se₃ by over half.", "We haven't compared a gradient at Pt with measurement, so the known error doesn't cover it."], "caution": "Some of these results are doubtful; see the notes after them.", "structure": {"cell": {"a": 4.267, "b": 17.409, "c": 4.01}, "sites": [["Ca", "4c", 0, 0.1045, 0.25], ["Pt", "4c", 0, 0.3241, 0.25], ["Si", "4c", 0, 0.4618, 0.25], ["Si", "4c", 0, 0.7527, 0.25]], "relaxed_in": "r²SCAN", "starting_structure": "a calculated one from the Open Quantum Materials Database"}, "values": {"sites": {"Ca": {"Vzz_1e21_V_per_m2": 1.74, "asymmetry": 0.07, "isotope": "43Ca", "quadrupole_coupling_size_MHz": 1.72, "highest_NQR_line_MHz": 0.367}, "Pt": {"Vzz_1e21_V_per_m2": -11.2, "asymmetry": 0.17, "Vzz_axis": "along b (towards a neighbouring Si)"}, "Si1": {"Vzz_1e21_V_per_m2": -1.81, "asymmetry": 0.89}, "Si2": {"Vzz_1e21_V_per_m2": -2.96, "asymmetry": 0.48}}}, "ground_state": {"method": "r²SCAN", "program": "dft", "energy_above_hull_meV_per_atom": 10, "magnetic_order": "none"}, "notes_on_the_results": {"notes": ["By Löwdin's projections in the DFT code, Pt's d orbitals hold 8.95 electrons, and dxy + dx²−y² − (dxz + dyz)/2 − dz² is −0.02, with z along the axis of Vzz. These counts move charge from anions to cations, so they compare only between sites with like neighbours, and to about 0.03 electron. A positive imbalance makes Vzz more positive, but uneven p orbitals, which aren't counted, often outweigh it.", "The gradient at Pt is what is left of large parts that cancel.", "At Ca, Si1 and Si2, a coarser mesh of k-points may change the gradient by up to a quarter, or by 0.04 × 10²¹ V/m² where it is small.", "Where the asymmetry is near 1, Vzz's sign and axis say little."]}, "run_times": {"this_property": ["r²SCAN single point with electric field gradients (8 atoms, 2,720 k-points): 2.1 min on 4 vCPUs (Intel Xeon).", "r²SCAN single point with electric field gradients on a coarser k-mesh as a check (8 atoms, 1,200 k-points): 54 s on 4 vCPUs (Intel Xeon).", "r²SCAN single point (8 atoms, 576 k-points): 20 s on 4 vCPUs (AMD EPYC).", "Together these used 13 vCPU-minutes."]}}